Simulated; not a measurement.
{"material": "amorphous SiO₂/largely crystalline HfO₂ with an oxide layer of 75% Sc and 25% Gd", "family": "dipole layers between amorphous silica and largely crystalline hafnia", "design": {"dopant": "Sc", "codopant": "Gd", "share": 25}, "added_cations_1e14_per_cm2": {"Gd": 1.81, "Sc": 5.44}, "method": "Learned potentials made this structure. NEP89 quenched the two films, and PET-MAD relaxed them, and then, with every mass set to 25 u, melted the middle of the stack at 5000 K, held it at 3200 K for 4.5 ps, cooled it to 1400 K in 9 ps and then to 100 K, and relaxed it. r²SCAN in VASP at 420 eV (PAW, Γ point, dipole correction) then relaxed it for up to 12 steps, towards 0.12 eV/Å. Atoms tagged 0 stayed where the potentials put them, and those tagged 2 moved as one body. A threshold shift is the vacuum step of a blank, which is the same stack with a layer of HfO₂, less this stack's. The learned potential is poor for open 4f shells, so it melted Y in place of Gd, and only the DFT relaxation tells the two apart. There Gd is trivalent, with its 4f electrons held in the core, so their levels are left out of the gap. Our DFT code has no PAW file of Eu, Gd or Yb with 4f in the core, so VASP calculated these cells. The undoped ones are our DFT code's.", "check_against_measurements": {"summary": "This method missed its check against measured shifts twice. At first, against the stack with no layer, only three of La, Al, Y, Mg and Sc had the right sign, where four were asked. The blank was brought in after that, and Ti, Ta, Sr and three lanthanides were tried, the last with Y standing in for them in the melt. Differences between layers were then 0.32 V off (root mean square), where 0.25 was allowed and predicting no change gives 0.44. Against the blank, ten of the 11 shifts were too negative, and two of the three measured as positive weren't reproduced. The most negative shift was about twice the largest reported for it, and for the four new elements with negative measured shifts, differences were no better than predicting none. So the check supports a large change's direction, and not its size. Most measured doses are unknown, and two values are inferred from abstracts. The other elements, and the gap, thickness and energy, are unchecked.", "properties": {"threshold shift": {"bar": "missed, with differences between layers 0.32 V off, where 0.25 was allowed and predicting no change gives 0.44, and two of three measured positive shifts not reproduced", "least_change_taken_as_resolved": "0.75 V"}}}, "limits": "There is no silicon channel, gate metal or fixed charge, and the layer was put at the interface by hand. The potentials have no explicit long-range electrostatics. PET-MAD's energies favour large dipoles more than r²SCAN's do, so it probably exaggerates differences between layers. The slab's free faces can set its gap. The melt's height is fixed by an assumed volume for each oxide, which the added thickness mostly repeats.", "zero_of_the_shifts": "The blank only adds HfO₂ to HfO₂, which should shift nothing, yet its vacuum step lies 0.26 ± 0.05 V from that of the stack with no layer, for an unknown cause. So the zero of these shifts is unsure by about that much, and those from the blank were mostly more negative than the measured ones.", "cells": 128, "threshold_shift_V": {"mean": -0.302, "standard_error": 0.073}, "added_thickness_angstrom": {"mean": 2.237, "standard_error": 0.022}, "slab_gap_r2SCAN_plus_HSE06_opening_eV": {"mean": 5.007, "standard_error": 0.065}, "energy_per_cation_from_crystalline_oxide_eV": {"mean": 0.134, "standard_error": 0.031}, "single_cells_shifts_V": [0.01, -0.77, 0.97, -1.47, -1.37, -0.22, -0.05, 2.18, -0.47, -0.12, -1.94, -0.19, -0.37, -1.33, 0.63, 0.02, -1.65, 0.54, 0.3, 0.61, 0.59, 1.07, 0.25, -0.92, -0.9, 0.12, -0.41, -0.48, 0.2, -0.1, 0.54, -2.68, 1.01, 0.75, -0.43, -1.08, 0.56, -0.29, 0.72, 0.16, 0.26, 0.23, -0.11, -0.4, -0.41, -0.41, -0.33, -0.2, -0.71, 0.1, -1.23, -0.46, -1.69, -0.98, 1.32, -1.01, -1.55, -0.9, 0.89, -1.16, -1.22, -0.6, -0.21, -0.78, -1.1, -0.01, -2.75, 0.83, -0.97, -0.45, -1.34, 1.16, 0.55, -0.08, 0.64, 0.17, -0.84, 0.86, -0.43, 0.13, -0.71, -0.66, -0.1, -0.27, -0.29, -1.58, -0.74, 0.95, -0.15, -0.77, -0.33, -0.06, 0.19, 0.4, -0.24, -0.95, -0.53, 0.05, -1.4, -1.18, 0.39, 0.12, -0.06, -0.45, -0.87, -0.37, -1.37, -0.76, -0.4, -1.7, 0.49, -0.48, -0.36, -0.44, -1.66, -1.84, 0.07, 0.02, 0.44, -1.17, 0.92, -0.05, 0.52, -0.26, -0.2, -0.1, 1.18, -0.66], "report": "Means over 128 cells, each ± its standard error. Learned potentials melted, quenched and relaxed them, and r²SCAN relaxed their middles further.\nThreshold shift from the blank: −0.30 ± 0.07 V. Single cells scatter by 0.82 V, with quartiles of −0.79, −0.28 and +0.19 V.\nThat is a dipole of −0.11 ± 0.03 D for each added cation, counted positive where the hafnia's side is positive.\nFrom the stack with no layer, the shift would be −0.04 ± 0.07 V. The check against measurements didn't settle which zero is better.\nFormal ionic charges on the same atoms, with no electronic screening, would give −0.95 ± 0.31 V from the blank.\nMeasured with Gd alone, in other stacks: about −0.35 V from a cap of unknown dose, though +0.11 V without the gate's silicon overlayer (Caraveo-Frescas et al., Applied Physics Letters, 2012).\nMeasured with Sc alone, in other stacks: −0.05 V for a whole film of its oxide, with fixed charge taken out (Adachi et al., ECS Transactions 11(4), 157, 2007).\nGd: effective coordination number 5.3, with Gd–O bonds of 2.29 Å. Of its oxygens, 46% also bind Si and 56% Hf. Its depths have a standard deviation of 2.0 Å.\nSc: effective coordination number 4.8, with Sc–O bonds of 2.08 Å. Of its oxygens, 43% also bind Si and 60% Hf. Its depths have a standard deviation of 2.0 Å.\nAgainst the stack with no layer, Si–O–Si bridges change by −2.8 ± 0.2 a cell, and oxygens on just one Si by +5.7 ± 0.4. Against the blank, whose HfO₂ itself opens about two bridges, they change by −0.8 ± 0.2 and +1.6 ± 0.4.\nThickness added to the stack with no layer: +2.24 ± 0.02 Å. The melt was held 2.33 Å taller, by an assumed 32.0 Å³ for each added cation with its oxygen, so this thickness mostly repeats an input.\nGap of the whole slab: 5.01 ± 0.06 eV, against 5.09 in the blank. It is r²SCAN's mean of 3.89 eV, plus the 1.12 eV that HSE06 adds in 4 of the cells.\nIn r²SCAN the highest filled state lies 93% on O, with 32% in the two unmelted outer layers. In r²SCAN the lowest empty state lies 50% on Hf, 30% on Sc, 16% on O, with 47% in the two unmelted outer layers. A state's shares are of its weight inside VASP's PAW spheres, and another division would give other shares.\nEnergy to take in a cation from Gd₂O₃ (space group 206, relaxed in r²SCAN in VASP) and Sc₂O₃ (space group 206, relaxed in r²SCAN in VASP): +0.13 ± 0.03 eV. It includes what the fast quench leaves in the glass.\nThe learned potential is poor for open 4f shells, so it melted Y in place of Gd, and only the DFT relaxation tells the two apart. The undoped ones are our DFT code's.\nr²SCAN's root mean square force on the melted atoms was 0.25 eV/Å before it relaxed them. The largest force left in a cell has a median of 0.19 eV/Å, and is at most 1.28.", "run_times": ["melt and quench of 2 cells with the learned potential PET-MAD, 64 runs (164 atoms): 2,049 to 6,253 s each on 4 vCPUs (AMD EPYC, Intel Xeon).", "r²SCAN relaxation in VASP, 128 runs (164 atoms): 1,185 to 4,456 s each on 16 vCPUs (AMD EPYC, Intel Xeon).", "HSE06 single point in VASP, 4 runs (164 atoms): 1,251 to 1,996 s each on 16 vCPUs (AMD EPYC, Intel Xeon)."]}